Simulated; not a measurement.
{"formula": "Rb3YNp2Se6", "space_group": "C2/m", "property": "effective masses", "method": {"name": "r²SCAN+rVV10 without spin–orbit coupling or phonons, as the bare bands' conductivity masses, averaged over each edge's carriers at 300 K", "program": "The DFT code and BoltzTraP2 26.3.1", "known_error": "We have no test on magnets or on f bands, whose masses depend strongly on the functional."}, "notes": ["A carrier's mass is the harmonic mean over directions.", "The distance to the next band is the least at one k-point, among the states within 0.1 eV of the edge.", "A density-of-states mass is that of one band with both spins which would hold as many carriers.", "The moments are held in their order, which a real crystal may have lost at 300 K. Another order, even of nearly the same energy, can halve or double a heavy mass.", "In reality an actinide's 5f bands are much changed by spin–orbit coupling and by correlation, which are left out, so the figures for any edge that is made of them are only a rough guide.", "Coordinates of k are in the reciprocal axes of the conventional cell.", "The remaining notes are on the crystal's structure and ground state.", "A partly filled 5f shell has several states in r²SCAN, and a calculation can end in one that is up to 0.1 eV per atom above the lowest, with another gap and another ranking of the magnetic orders.", "The ground state's moments on neptunium are the spins alone, without the orbital moments that spin–orbit coupling brings. The real moments on neptunium, and their order, may be quite different, or they may vanish.", "r²SCAN puts the filled 5f levels of neptunium too high and the empty ones too low, so the real gap may be much wider than r²SCAN's.", "r²SCAN+rVV10 can choose the wrong magnetic order, or give one to a crystal that really has none."], "caution": "Some of these results are doubtful; see the notes after them.", "structure": {"cell": {"a": 7.421, "b": 12.868, "c": 8.282, "beta": 107.5}, "sites": [["Rb", "2a", 0, 0, 0], ["Rb", "4g", 0, 0.3321, 0], ["Y", "2d", 0, 0.5, 0.5], ["Np", "4h", 0, 0.1662, 0.5], ["Se", "4i", 0.2398, 0, 0.7009], ["Se", "8j", 0.2301, 0.3367, 0.7002]], "relaxed_in": "r²SCAN+rVV10", "starting_structure": "a calculated one from the Alexandria database"}, "values": {"electron_mass_mₑ": 0.5, "electron_masses_by_direction_mₑ": {"along b": 0.36, "at 9° from the normal to the bc plane": 0.53, "at 9° from c": 0.74}, "electron_density_of_states_mass_mₑ": 0.84, "effective_density_of_conduction_states_at_300_K_per_cm3": 1.9e+19, "conduction_bottom_at": "zone-boundary point k = (0, 1, 0)", "distance_to_the_next_conduction_band_of_its_spin_eV": 0.24, "distance_to_the_conduction_bottom_of_the_other_spin_eV": 0.31, "hole_mass_mₑ": 1.4, "hole_masses_by_direction_mₑ": {"at 11° from a": 0.62, "at 11° from the normal to the ab plane": 3.5, "along b": 4.2}, "hole_density_of_states_mass_mₑ": 1.1, "effective_density_of_valence_states_at_300_K_per_cm3": 3e+19, "valence_top_at": "Γ", "distance_to_the_next_valence_band_of_its_spin_eV": 0.08, "distance_to_the_valence_top_of_the_other_spin_eV": 1.59}, "ground_state": {"method": "r²SCAN+rVV10", "program": "dft", "energy_above_hull_meV_per_atom": 1, "magnetic_order": "ferromagnetic"}, "notes_on_the_results": {"notes": ["The gap of these bands, 0.84 eV, is well under HSE06's, 1.67, so their edges may be other states than the real ones, or have other shapes."]}, "run_times": {"this_property": ["r²SCAN+rVV10 single point with band energies, 6 runs (12 atoms, 192 k-points, spin-polarised): from 2.3 min (bands at 261 k-points) to 9.9 min (bands at 320 k-points) on 16 vCPUs, summing to 32 min.", "BoltzTraP2, band interpolation and Boltzmann transport (12 atoms, 8 bands, 699 irreducible k-points): 28 s on 4 vCPUs (Intel Xeon).", "Together these used 8.6 vCPU-hours."]}}